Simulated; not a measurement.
{"formula": "La2MgZn3In4", "space_group": "P-4m2", "property": "Bader charges", "method": {"name": "r²SCAN, with Bader's analysis of the density", "program": "our DFT code", "known_error": "In our tests on over 100 crystals, our DFT code's and VASP's mean charges of an element differed by 0.01 e in the median, and by about 0.3 e at most, in perchlorates, where our DFT code's match a calculation with all the electrons."}, "notes": ["Sites are numbered by element in the order of the structure's list, and are given only where an element's atoms differ by 0.05 e or more.", "A Bader charge is not an oxidation state: in a salt it's usually smaller, and in an alloy it also counts how the atoms share the space.", "Our own script averages the atoms' charges, and gives any maximum of the density on a bond between two like atoms of a non-metal or metalloid to those atoms.", "Electrons between the atoms, as in an electride, count as an atom's unless the density has a maximum there."], "structure": {"cell": {"a": 4.491, "c": 11.717}, "sites": [["La", "2g", 0, 0.5, 0.2567], ["Mg", "1a", 0, 0, 0], ["Zn", "1b", 0.5, 0.5, 0], ["Zn", "2g", 0, 0.5, 0.6377], ["In", "1c", 0.5, 0.5, 0.5], ["In", "1d", 0, 0, 0.5], ["In", "2g", 0, 0.5, 0.8582]], "relaxed_in": "r²SCAN", "starting_structure": "a calculated one from the Alexandria database"}, "values": {"mean_charges_e": {"La": 1.44, "Mg": 1.45, "Zn": -0.43, "In": -0.76}, "charges_of_unlike_sites_e": {"In1": -0.28, "In2": -0.29, "In3": -1.24}, "mean_basin_volumes_Å3": {"La": 25.4, "Mg": 7.5, "Zn": 20.5, "In": 29.1}}, "ground_state": {"method": "r²SCAN", "program": "our DFT code", "energy_above_hull_meV_per_atom": 23, "magnetic_order": "none"}, "run_times": {"this_property": ["Our DFT code, r²SCAN single point with Bader charges (10 atoms, 384 k-points): 41 s on 4 vCPUs (AMD EPYC)."]}}